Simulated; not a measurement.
{"formula": "La3Ga5GeO14", "space_group": "P321", "property": "second-order optical susceptibility", "method": {"name": "r²SCAN perturbation theory to third order, for the electrons at low frequency with the ions held", "program": "The DFT code, with our own scripts for the figures over directions", "known_error": "In our tests on 17 crystals with gaps over 1.5 eV in r²SCAN, a main entry was typically 15% from the one measured with infrared light and at worst 3 times it, in NaNO₂, and small entries were far rougher."}, "notes": ["The response has local fields but no excitons, and keeps r²SCAN's own gap, which is about 4.2 eV on its k-mesh, though a mesh can miss the band edges.", "d is half of χ⁽²⁾, in Voigt's notation with x along a and z along c. Symmetry, and Kleinman's at low frequency, gives the entries that aren't listed, and all change sign in the inverted crystal.", "A powder's d is Kurtz and Perry's root mean square over orientations, which ignores phase matching. The largest d is a size, without its sign.", "Miller's ratio is the powder's d over the cube of the mean linear susceptibility.", "The remaining notes are on the crystal's structure and ground state.", "The gap in r²SCAN is typically 20 to 30% too narrow, by our tests."], "caution": "Some of these results are doubtful; see the notes after them.", "values": {"powder_d_pm_per_V": 1.63, "largest_d_with_pump_and_harmonic_polarised_alike_pm_per_V": 2.36, "light_polarised_for_that_d": "along a", "d_pm_per_V": {"d11": -2.36}, "refractive_indices_for_light_polarised": {"across c": 1.95, "along c": 1.952}, "miller_ratio_pm_per_V": 0.074}, "structure": {"cell": {"a": 8.234, "c": 5.067}, "sites": [["La", "3e", 0.4231, 0, 0], ["Ga", "2d", "1/3", "2/3", 0.4692], ["Ga", "3f", 0.7635, 0, 0.5], ["Ge", "1a", 0, 0, 0], ["O", "2d", "1/3", "2/3", 0.8245], ["O", "6g", 0.0785, 0.2122, 0.7731], ["O", "6g", 0.1491, 0.6946, 0.3064]], "relaxed_in": "r²SCAN", "starting_structure": "a guess, made by putting other elements into another crystal's structure, and relaxing or resizing it with learned potentials"}, "ground_state": {"method": "r²SCAN", "program": "dft", "energy_above_hull_meV_per_atom": 0, "magnetic_order": "none"}, "notes_on_the_results": {"notes": ["A polar vibration, at 27i cm⁻¹, is too near zero to tell whether the crystal would distort."]}, "run_times": {"this_property": ["r²SCAN DFPT Raman tensors and χ⁽²⁾ with their ground state (23 atoms, 12 k-points, 45-point k-mesh for the density and further k-points of its own for the field's response): 66 s on 16 vCPUs (AMD EPYC)."]}}